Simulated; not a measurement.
{"material": "amorphous Y₀.₆Si₀.₄O₁.₇ on 4H-SiC", "family": "amorphous insulators on GaN and silicon carbide", "design": {"channel": "4H-SiC", "host": "Y", "guest": "Si", "share": 0.4, "nitrogen": 0}, "what": "one periodic stack of amorphous Y₀.₆Si₀.₄O₁.₇ and 4H-SiC(0001), with two interfaces", "formula": "Y22C120H24O75Si135", "method": "Quenched from the melt with the learned potential PET-MAD, and partly relaxed in r²SCAN with the channel's inner planes held. The barriers use this stack's line-up, HSE06 edges for the channel, and dielectric-dependent PBE0 edges for the vibrating glass. The channel is two mirrored halves, whose backs are capped with hydrogen and face each other across a gap.", "check_against_measurements": {"summary": "Barriers for holes were compared with 18 photoemission values from three groups, mostly of simple oxides on GaN. A change of insulator within one group's values was 0.63 eV off, against 1.03 eV for predicting no change, but among the metal oxides alone it was hardly better than predicting no change. Barriers for electrons failed the same check (1.6 eV off, no better than no change), and oxynitrides, the interface's own dipole and the other properties are unchecked.", "properties": {"barrier for holes": {"bar": "missed, with an error in a change of 0.63 eV, where 0.5 was allowed and predicting no change gives 1.03", "least_change_taken_as_resolved": "0.65 eV"}}, "failed": {"barrier for electrons": "an error in a change of 1.63 eV, against a bar of 0.50 and 1.60 for predicting no change"}}, "known_limit": "Against 12 measured cases on GaN and SiC, ten of this method's conduction edges were within about 0.8 eV, as often high as low. MgO's was about 3 eV too low, and that of an oxide of Al and Ti 1.5 eV too high. So a change in the barrier for electrons between insulators was no better than predicting none.", "caveats": ["By our own rule, a cell is partly crystallised if its cations' strongest Bragg peak is over half a perfect crystal's. Glassy ones have 0.15 to 0.4 of it, and some lie between.", "The hybrid's gaps of these glasses can miss those of real films by about 2 eV either way. Silica's is 9.9 eV against a measured 8.9 (Afanas'ev and Stesmans, 2000), and MgO's barriers on GaN are 2.3 eV for holes and 0.1 for electrons, against a measured 1.2 and 2.8 (Supardan and colleagues, 2019)."], "quench_ps": 13.8, "partly_crystallised": false, "strongest_bragg_peak_of_the_cations": 0.278, "barriers_ev": {"electrons": 1.046, "holes": 2.722}, "r2scan_gap_at_one_k_point_ev": 3.081, "largest_force_left_ev_angstrom": 0.067, "structure_from_learned_potential": {"lattice_angstrom": [[9.228, 5.328, 0.0], [-9.228, 5.328, 0.0], [0.0, 0.0, 45.145]], "sites_fractional": [["Si", 0.0041, 0.5087, 0.6047], ["Si", 0.174, 0.8395, 0.6062], ["Si", 0.0001, 0.0001, 0.6083], ["Si", 0.1615, 0.3302, 0.6048], ["Si", 0.3315, 0.6634, 0.6075], ["Si", 0.3323, 0.1702, 0.6079], ["Si", 0.4972, 0.5034, 0.6077], ["Si", 0.6704, 0.8381, 0.6095], ["Si", 0.5078, 0.0021, 0.6067], ["Si", 0.6685, 0.3376, 0.6081], ["Si", 0.8366, 0.6697, 0.6079], ["Si", 0.8364, 0.1739, 0.608], ["C", 0.1724, 0.6723, 0.5922], ["C", 0.3407, 0.0072, 0.5936], ["C", 0.1662, 0.1652, 0.5926], ["C", 0.3317, 0.4992, 0.5927], ["C", 0.5009, 0.8313, 0.5943], ["C", 0.5003, 0.3372, 0.5947], ["C", 0.6676, 0.6694, 0.5949], ["C", 0.8342, 0.0039, 0.5944], ["C", 0.6695, 0.1714, 0.5934], ["C", 0.8331, 0.5028, 0.5931], ["C", 0.0025, 0.8349, 0.5935], ["C", 0.9989, 0.3376, 0.5922], ["Si", 0.1682, 0.6678, 0.5508], ["Si", 0.3347, 0.0016, 0.5515], ["Si", 0.1665, 0.1657, 0.5512], ["Si", 0.3333, 0.5, 0.551], ["Si", 0.5001, 0.8327, 0.5518], ["Si", 0.4999, 0.3341, 0.5518], ["Si", 0.6669, 0.6674, 0.552], ["Si", 0.8333, 0.0006, 0.552], ["Si", 0.6674, 0.1678, 0.5515], ["Si", 0.8327, 0.5002, 0.5513], ["Si", 0.0001, 0.8336, 0.5516], ["Si", 0.9991, 0.3334, 0.5508], ["C", 0.1667, 0.5, 0.5374], ["C", 0.3333, 0.8333, 0.5374], ["C", 0.1667, 1.0, 0.5374], ["C", 0.3333, 0.3333, 0.5374], ["C", 0.5, 0.6667, 0.5374], ["C", 0.5, 0.1667, 0.5374], ["C", 0.6667, 0.5, 0.5374], ["C", 0.8333, 0.8333, 0.5374], ["C", 0.6667, 1.0, 0.5374], ["C", 0.8333, 0.3333, 0.5374], ["C", 0.0, 0.6667, 0.5374], ["C", 0.0, 0.1667, 0.5374], ["Si", 0.1667, 0.5, 0.4955], ["Si", 0.3333, 0.8333, 0.4955], ["Si", 0.1667, 1.0, 0.4955], ["Si", 0.3333, 0.3333, 0.4955], ["Si", 0.5, 0.6667, 0.4955], ["Si", 0.5, 0.1667, 0.4955], ["Si", 0.6667, 0.5, 0.4955], ["Si", 0.8333, 0.8333, 0.4955], ["Si", 0.6667, 1.0, 0.4955], ["Si", 0.8333, 0.3333, 0.4955], ["Si", 0.0, 0.6667, 0.4955], ["Si", 0.0, 0.1667, 0.4955], ["C", 0.1667, 0.6667, 0.4815], ["C", 0.3333, 0.0, 0.4815], ["C", 0.1667, 0.1667, 0.4815], ["C", 0.3333, 0.5, 0.4815], ["C", 0.5, 0.8333, 0.4815], ["C", 0.5, 0.3333, 0.4815], ["C", 0.6667, 0.6667, 0.4815], ["C", 0.8333, 0.0, 0.4815], ["C", 0.6667, 0.1667, 0.4815], ["C", 0.8333, 0.5, 0.4815], ["C", 0.0, 0.8333, 0.4815], ["C", 0.0, 0.3333, 0.4815], ["Si", 0.1667, 0.6667, 0.4397], ["Si", 0.3333, 0.0, 0.4397], ["Si", 0.1667, 0.1667, 0.4397], ["Si", 0.3333, 0.5, 0.4397], ["Si", 0.5, 0.8333, 0.4397], ["Si", 0.5, 0.3333, 0.4397], ["Si", 0.6667, 0.6667, 0.4397], ["Si", 0.8333, 0.0, 0.4397], ["Si", 0.6667, 0.1667, 0.4397], ["Si", 0.8333, 0.5, 0.4397], ["Si", 0.0, 0.8333, 0.4397], ["Si", 0.0, 0.3333, 0.4397], ["C", 1.0, 0.5, 0.4259], ["C", 0.1667, 0.8333, 0.4259], ["C", 0.0, 0.0, 0.4259], ["C", 0.1667, 0.3333, 0.4259], ["C", 0.3333, 0.6667, 0.4259], ["C", 0.3333, 0.1667, 0.4259], ["C", 0.5, 0.5, 0.4259], ["C", 0.6667, 0.8333, 0.4259], ["C", 0.5, 1.0, 0.4259], ["C", 0.6667, 0.3333, 0.4259], ["C", 0.8333, 0.6667, 0.4259], ["C", 0.8333, 0.1667, 0.4259], ["Si", 1.0, 0.5, 0.3839], ["Si", 0.1667, 0.8333, 0.3839], ["Si", 0.0, 0.0, 0.3839], ["Si", 0.1667, 0.3333, 0.3839], ["Si", 0.3333, 0.6667, 0.3839], ["Si", 0.3333, 0.1667, 0.3839], ["Si", 0.5, 0.5, 0.3839], ["Si", 0.6667, 0.8333, 0.3839], ["Si", 0.5, 1.0, 0.3839], ["Si", 0.6667, 0.3333, 0.3839], ["Si", 0.8333, 0.6667, 0.3839], ["Si", 0.8333, 0.1667, 0.3839], ["C", 0.1667, 0.6667, 0.37], ["C", 0.3333, 0.0, 0.37], ["C", 0.1667, 0.1667, 0.37], ["C", 0.3333, 0.5, 0.37], ["C", 0.5, 0.8333, 0.37], ["C", 0.5, 0.3333, 0.37], ["C", 0.6667, 0.6667, 0.37], ["C", 0.8333, 0.0, 0.37], ["C", 0.6667, 0.1667, 0.37], ["C", 0.8333, 0.5, 0.37], ["C", 0.0, 0.8333, 0.37], ["C", 0.0, 0.3333, 0.37], ["H", 0.1667, 0.6667, 0.3463], ["H", 0.3333, 0.0, 0.3463], ["H", 0.1667, 0.1667, 0.3463], ["H", 0.3333, 0.5, 0.3463], ["H", 0.5, 0.8333, 0.3463], ["H", 0.5, 0.3333, 0.3463], ["H", 0.6667, 0.6667, 0.3463], ["H", 0.8333, 0.0, 0.3463], ["H", 0.6667, 0.1667, 0.3463], ["H", 0.8333, 0.5, 0.3463], ["H", 0.0, 0.8333, 0.3463], ["H", 0.0, 0.3333, 0.3463], ["Si", 0.0029, 0.5022, 0.0003], ["Si", 0.161, 0.8339, 0.0005], ["Si", 0.9987, 0.9975, 0.9999], ["Si", 0.1626, 0.3311, 0.9981], ["Si", 0.3349, 0.6684, 0.9994], ["Si", 0.3349, 0.1742, 0.9991], ["Si", 0.4975, 0.5043, 0.0048], ["Si", 0.6645, 0.8366, 0.998], ["Si", 0.5006, 0.0023, 0.9973], ["Si", 0.6636, 0.338, 0.0011], ["Si", 0.8307, 0.6723, 0.0018], ["Si", 0.8336, 0.1777, 0.9977], ["C", 0.1685, 0.6706, 0.0135], ["C", 0.3323, 0.0033, 0.0114], ["C", 0.1661, 0.1666, 0.0132], ["C", 0.3278, 0.4999, 0.0144], ["C", 0.4996, 0.8362, 0.0132], ["C", 0.4984, 0.3353, 0.0155], ["C", 0.6656, 0.6725, 0.015], ["C", 0.8325, 0.0051, 0.0116], ["C", 0.6647, 0.1707, 0.013], ["C", 0.8333, 0.5032, 0.0133], ["C", 0.9982, 0.8341, 0.0156], ["C", 1.0, 0.3354, 0.0138], ["Si", 0.1673, 0.6674, 0.0556], ["Si", 0.3333, 0.0007, 0.0549], ["Si", 0.1666, 0.1666, 0.0553], ["Si", 0.3314, 0.4999, 0.056], ["Si", 0.5001, 0.834, 0.0551], ["Si", 0.4994, 0.3327, 0.0567], ["Si", 0.6669, 0.6687, 0.0564], ["Si", 0.8329, 0.0013, 0.0547], ["Si", 0.6666, 0.1671, 0.0552], ["Si", 0.8334, 0.5002, 0.0558], ["Si", 1.0, 0.8337, 0.0566], ["Si", 0.9999, 0.3331, 0.0554], ["C", 0.1667, 0.5, 0.0696], ["C", 0.3333, 0.8333, 0.0696], ["C", 0.1667, 1.0, 0.0696], ["C", 0.3333, 0.3333, 0.0696], ["C", 0.5, 0.6667, 0.0696], ["C", 0.5, 0.1667, 0.0696], ["C", 0.6667, 0.5, 0.0696], ["C", 0.8333, 0.8333, 0.0696], ["C", 0.6667, 1.0, 0.0696], ["C", 0.8333, 0.3333, 0.0696], ["C", 0.0, 0.6667, 0.0696], ["C", 0.0, 0.1667, 0.0696], ["Si", 0.1667, 0.5, 0.1115], ["Si", 0.3333, 0.8333, 0.1115], ["Si", 0.1667, 1.0, 0.1115], ["Si", 0.3333, 0.3333, 0.1115], ["Si", 0.5, 0.6667, 0.1115], ["Si", 0.5, 0.1667, 0.1115], ["Si", 0.6667, 0.5, 0.1115], ["Si", 0.8333, 0.8333, 0.1115], ["Si", 0.6667, 1.0, 0.1115], ["Si", 0.8333, 0.3333, 0.1115], ["Si", 0.0, 0.6667, 0.1115], ["Si", 0.0, 0.1667, 0.1115], ["C", 0.1667, 0.6667, 0.1255], ["C", 0.3333, 0.0, 0.1255], ["C", 0.1667, 0.1667, 0.1255], ["C", 0.3333, 0.5, 0.1255], ["C", 0.5, 0.8333, 0.1255], ["C", 0.5, 0.3333, 0.1255], ["C", 0.6667, 0.6667, 0.1255], ["C", 0.8333, 0.0, 0.1255], ["C", 0.6667, 0.1667, 0.1255], ["C", 0.8333, 0.5, 0.1255], ["C", 0.0, 0.8333, 0.1255], ["C", 0.0, 0.3333, 0.1255], ["Si", 0.1667, 0.6667, 0.1673], ["Si", 0.3333, 0.0, 0.1673], ["Si", 0.1667, 0.1667, 0.1673], ["Si", 0.3333, 0.5, 0.1673], ["Si", 0.5, 0.8333, 0.1673], ["Si", 0.5, 0.3333, 0.1673], ["Si", 0.6667, 0.6667, 0.1673], ["Si", 0.8333, 0.0, 0.1673], ["Si", 0.6667, 0.1667, 0.1673], ["Si", 0.8333, 0.5, 0.1673], ["Si", 0.0, 0.8333, 0.1673], ["Si", 0.0, 0.3333, 0.1673], ["C", 1.0, 0.5, 0.1811], ["C", 0.1667, 0.8333, 0.1811], ["C", 0.0, 0.0, 0.1811], ["C", 0.1667, 0.3333, 0.1811], ["C", 0.3333, 0.6667, 0.1811], ["C", 0.3333, 0.1667, 0.1811], ["C", 0.5, 0.5, 0.1811], ["C", 0.6667, 0.8333, 0.1811], ["C", 0.5, 1.0, 0.1811], ["C", 0.6667, 0.3333, 0.1811], ["C", 0.8333, 0.6667, 0.1811], ["C", 0.8333, 0.1667, 0.1811], ["Si", 1.0, 0.5, 0.2231], ["Si", 0.1667, 0.8333, 0.2231], ["Si", 0.0, 0.0, 0.2231], ["Si", 0.1667, 0.3333, 0.2231], ["Si", 0.3333, 0.6667, 0.2231], ["Si", 0.3333, 0.1667, 0.2231], ["Si", 0.5, 0.5, 0.2231], ["Si", 0.6667, 0.8333, 0.2231], ["Si", 0.5, 1.0, 0.2231], ["Si", 0.6667, 0.3333, 0.2231], ["Si", 0.8333, 0.6667, 0.2231], ["Si", 0.8333, 0.1667, 0.2231], ["C", 0.1667, 0.6667, 0.2371], ["C", 0.3333, 0.0, 0.2371], ["C", 0.1667, 0.1667, 0.2371], ["C", 0.3333, 0.5, 0.2371], ["C", 0.5, 0.8333, 0.2371], ["C", 0.5, 0.3333, 0.2371], ["C", 0.6667, 0.6667, 0.2371], ["C", 0.8333, 0.0, 0.2371], ["C", 0.6667, 0.1667, 0.2371], ["C", 0.8333, 0.5, 0.2371], ["C", 0.0, 0.8333, 0.2371], ["C", 0.0, 0.3333, 0.2371], ["H", 0.1667, 0.6667, 0.2608], ["H", 0.3333, 0.0, 0.2608], ["H", 0.1667, 0.1667, 0.2608], ["H", 0.3333, 0.5, 0.2608], ["H", 0.5, 0.8333, 0.2608], ["H", 0.5, 0.3333, 0.2608], ["H", 0.6667, 0.6667, 0.2608], ["H", 0.8333, 0.0, 0.2608], ["H", 0.6667, 0.1667, 0.2608], ["H", 0.8333, 0.5, 0.2608], ["H", 0.0, 0.8333, 0.2608], ["H", 0.0, 0.3333, 0.2608], ["Y", 0.6785, 0.0201, 0.9315], ["Y", 0.2634, 0.2616, 0.8525], ["O", 0.6648, 0.3409, 0.6444], ["O", 0.7524, 0.1409, 0.7309], ["Y", 0.838, 0.4053, 0.9304], ["O", 0.4832, 0.5147, 0.645], ["O", 0.1038, 0.5759, 0.7807], ["O", 0.7107, 0.3144, 0.8423], ["Y", 0.3323, 0.7846, 0.7914], ["Y", 0.0246, 0.3872, 0.6716], ["Y", 0.6362, 0.4669, 0.8247], ["O", 0.4799, 0.6478, 0.6936], ["Y", 0.3175, 0.5356, 0.7328], ["Si", 0.5866, 0.229, 0.8693], ["Si", 0.9661, 0.4214, 0.7713], ["O", 0.954, 0.6449, 0.9247], ["O", 0.2346, 0.169, 0.8], ["O", 0.5245, 0.4396, 0.9185], ["Y", 0.0281, 0.6975, 0.6731], ["O", 0.9119, 0.5909, 0.832], ["O", 0.9577, 0.1878, 0.6974], ["O", 0.6556, 0.8306, 0.9615], ["O", 0.0525, 0.8471, 0.8592], ["O", 0.2385, 0.8482, 0.8987], ["Si", 0.2906, 0.8184, 0.7178], ["O", 0.6468, 0.3562, 0.9635], ["O", 0.213, 0.3321, 0.898], ["O", 0.8929, 0.3047, 0.7977], ["O", 0.7566, 0.9473, 0.802], ["O", 0.5108, 0.0042, 0.9619], ["O", 0.0102, 0.5026, 0.9645], ["O", 0.4496, 0.724, 0.7612], ["Y", 0.1736, 0.6678, 0.9325], ["O", 0.0177, 0.5325, 0.6403], ["O", 0.5468, 0.8376, 0.9048], ["O", 0.8414, 0.4543, 0.7581], ["O", 0.8386, 0.1876, 0.6445], ["O", 0.4996, 0.4993, 0.9686], ["O", 0.2283, 0.0945, 0.8882], ["Si", 0.9198, 0.892, 0.7226], ["O", 0.3322, 0.3748, 0.7573], ["Y", 0.0047, 0.0116, 0.796], ["Si", 0.9257, 0.1942, 0.7324], ["Si", 0.8899, 0.0671, 0.8668], ["O", 0.9337, 0.0932, 0.7572], ["O", 0.4616, 0.9122, 0.7084], ["O", 0.247, 0.8356, 0.7517], ["Y", 0.6978, 0.0219, 0.6777], ["O", 0.5286, 0.0015, 0.643], ["O", 0.322, 0.6361, 0.6446], ["O", 0.0256, 0.4494, 0.8977], ["Y", 0.3994, 0.8266, 0.8707], ["O", 0.2069, 0.7427, 0.8352], ["O", 0.6293, 0.4657, 0.6945], ["Si", 0.1754, 0.452, 0.8873], ["O", 0.6623, 0.2407, 0.9013], ["O", 0.9046, 0.0817, 0.9028], ["O", 0.4943, 0.309, 0.8616], ["Y", 0.6219, 0.2386, 0.747], ["O", 0.3016, 0.6093, 0.8996], ["Si", 0.3771, 0.5501, 0.6665], ["Y", 0.3866, 0.0332, 0.6702], ["O", 0.7488, 0.908, 0.8589], ["O", 0.0257, 0.8985, 0.9161], ["O", 0.8614, 0.4393, 0.689], ["O", 0.8474, 0.1842, 0.8549], ["O", 0.5914, 0.206, 0.6953], ["O", 0.8413, 0.6713, 0.6444], ["Y", 0.1124, 0.1467, 0.9285], ["O", 0.6808, 0.6851, 0.8238], ["O", 0.1444, 0.3194, 0.6403], ["O", 0.1315, 0.8178, 0.9636], ["O", 0.024, 0.0907, 0.8453], ["O", 0.1929, 0.6438, 0.7095], ["O", 0.3616, 0.2133, 0.9618], ["Y", 0.6757, 0.1058, 0.8199], ["O", 0.8273, 0.2003, 0.9617], ["O", 0.0702, 0.0264, 0.7132], ["O", 0.0023, 0.9993, 0.6441], ["Si", 0.6695, 0.825, 0.8283], ["O", 0.5109, 0.0605, 0.8572], ["Y", 0.6951, 0.6812, 0.679], ["O", 0.412, 0.4233, 0.8164], ["Si", 0.9781, 0.7886, 0.9452], ["O", 0.5122, 0.8224, 0.8277], ["O", 0.3371, 0.6614, 0.9629], ["O", 0.003, 0.9703, 0.9643], ["Si", 0.1418, 0.9213, 0.8894], ["O", 0.7681, 0.8866, 0.7106], ["Si", 0.5048, 0.3676, 0.9499], ["Y", 0.4946, 0.6437, 0.9305], ["O", 0.3244, 0.1699, 0.6449], ["O", 0.1928, 0.8486, 0.6419], ["Si", 0.0566, 0.7501, 0.832], ["O", 0.2512, 0.4188, 0.6873], ["O", 0.8995, 0.8419, 0.7576], ["O", 0.0606, 0.828, 0.8005], ["O", 0.5253, 0.3154, 0.7822], ["Si", 0.3706, 0.3194, 0.7871], ["Y", 0.0009, 0.7048, 0.7568], ["Y", 0.6604, 0.9191, 0.7548], ["O", 0.5594, 0.0401, 0.7771], ["Si", 0.6906, 0.3699, 0.6803], ["O", 0.1734, 0.4373, 0.8515], ["Y", 0.1423, 0.16, 0.6741], ["Y", 0.9593, 0.416, 0.8428], ["O", 0.9042, 0.7406, 0.7081], ["O", 0.0271, 0.3646, 0.7431], ["O", 0.1551, 0.312, 0.9628], ["O", 0.2111, 0.8862, 0.6979], ["O", 0.6758, 0.8437, 0.6462], ["O", 0.8326, 0.6926, 0.9657]]}, "structure_after_r2scan": {"lattice_angstrom": [[9.228, 5.328, 0.0], [-9.228, 5.328, 0.0], [0.0, 0.0, 45.145]], "sites_fractional": [["Si", 0.003, 0.5047, 0.6049], ["Si", 0.1721, 0.8366, 0.6061], ["Si", 0.9991, 0.9979, 0.6078], ["Si", 0.1609, 0.328, 0.6047], ["Si", 0.3308, 0.6606, 0.6075], ["Si", 0.332, 0.1671, 0.6078], ["Si", 0.4961, 0.5003, 0.6073], ["Si", 0.6694, 0.8346, 0.609], ["Si", 0.5064, 0.9987, 0.6068], ["Si", 0.6671, 0.334, 0.608], ["Si", 0.8361, 0.6666, 0.6076], ["Si", 0.8348, 0.1701, 0.6078], ["C", 0.1711, 0.6695, 0.5924], ["C", 0.3395, 0.0037, 0.5936], ["C", 0.1661, 0.1635, 0.5926], ["C", 0.3309, 0.497, 0.5926], ["C", 0.4999, 0.8288, 0.5942], ["C", 0.4999, 0.3348, 0.5946], ["C", 0.6671, 0.6665, 0.5947], ["C", 0.8332, 0.0012, 0.5941], ["C", 0.6681, 0.1684, 0.5935], ["C", 0.8323, 0.4994, 0.5932], ["C", 0.0015, 0.8328, 0.5933], ["C", 0.9981, 0.3347, 0.5921], ["Si", 0.168, 0.6674, 0.551], ["Si", 0.3347, 0.001, 0.5515], ["Si", 0.1665, 0.1655, 0.5512], ["Si", 0.333, 0.4996, 0.551], ["Si", 0.4998, 0.8321, 0.5518], ["Si", 0.4998, 0.3336, 0.5518], ["Si", 0.6668, 0.6668, 0.552], ["Si", 0.8331, 0.0002, 0.5519], ["Si", 0.6671, 0.1673, 0.5515], ["Si", 0.8327, 0.4997, 0.5514], ["Si", 0.0001, 0.8332, 0.5515], ["Si", 0.9989, 0.3331, 0.5508], ["C", 0.1667, 0.5, 0.5374], ["C", 0.3333, 0.8333, 0.5374], ["C", 0.1667, 1.0, 0.5374], ["C", 0.3333, 0.3333, 0.5374], ["C", 0.5, 0.6667, 0.5374], ["C", 0.5, 0.1667, 0.5374], ["C", 0.6667, 0.5, 0.5374], ["C", 0.8333, 0.8333, 0.5374], ["C", 0.6667, 1.0, 0.5374], ["C", 0.8333, 0.3333, 0.5374], ["C", 0.0, 0.6667, 0.5374], ["C", 0.0, 0.1667, 0.5374], ["Si", 0.1667, 0.5, 0.4955], ["Si", 0.3333, 0.8333, 0.4955], ["Si", 0.1667, 1.0, 0.4955], ["Si", 0.3333, 0.3333, 0.4955], ["Si", 0.5, 0.6667, 0.4955], ["Si", 0.5, 0.1667, 0.4955], ["Si", 0.6667, 0.5, 0.4955], ["Si", 0.8333, 0.8333, 0.4955], ["Si", 0.6667, 1.0, 0.4955], ["Si", 0.8333, 0.3333, 0.4955], ["Si", 0.0, 0.6667, 0.4955], ["Si", 0.0, 0.1667, 0.4955], ["C", 0.1667, 0.6667, 0.4815], ["C", 0.3333, 0.0, 0.4815], ["C", 0.1667, 0.1667, 0.4815], ["C", 0.3333, 0.5, 0.4815], ["C", 0.5, 0.8333, 0.4815], ["C", 0.5, 0.3333, 0.4815], ["C", 0.6667, 0.6667, 0.4815], ["C", 0.8333, 0.0, 0.4815], ["C", 0.6667, 0.1667, 0.4815], ["C", 0.8333, 0.5, 0.4815], ["C", 0.0, 0.8333, 0.4815], ["C", 0.0, 0.3333, 0.4815], ["Si", 0.1667, 0.6667, 0.4397], ["Si", 0.3333, 0.0, 0.4397], ["Si", 0.1667, 0.1667, 0.4397], ["Si", 0.3333, 0.5, 0.4397], ["Si", 0.5, 0.8333, 0.4397], ["Si", 0.5, 0.3333, 0.4397], ["Si", 0.6667, 0.6667, 0.4397], ["Si", 0.8333, 0.0, 0.4397], ["Si", 0.6667, 0.1667, 0.4397], ["Si", 0.8333, 0.5, 0.4397], ["Si", 0.0, 0.8333, 0.4397], ["Si", 0.0, 0.3333, 0.4397], ["C", 1.0, 0.5, 0.4259], ["C", 0.1667, 0.8333, 0.4259], ["C", 0.0, 0.0, 0.4259], ["C", 0.1667, 0.3333, 0.4259], ["C", 0.3333, 0.6667, 0.4259], ["C", 0.3333, 0.1667, 0.4259], ["C", 0.5, 0.5, 0.4259], ["C", 0.6667, 0.8333, 0.4259], ["C", 0.5, 1.0, 0.4259], ["C", 0.6667, 0.3333, 0.4259], ["C", 0.8333, 0.6667, 0.4259], ["C", 0.8333, 0.1667, 0.4259], ["Si", 1.0, 0.5, 0.3839], ["Si", 0.1667, 0.8333, 0.3839], ["Si", 0.0, 0.0, 0.3839], ["Si", 0.1667, 0.3333, 0.3839], ["Si", 0.3333, 0.6667, 0.3839], ["Si", 0.3333, 0.1667, 0.3839], ["Si", 0.5, 0.5, 0.3839], ["Si", 0.6667, 0.8333, 0.3839], ["Si", 0.5, 1.0, 0.3839], ["Si", 0.6667, 0.3333, 0.3839], ["Si", 0.8333, 0.6667, 0.3839], ["Si", 0.8333, 0.1667, 0.3839], ["C", 0.1667, 0.6667, 0.37], ["C", 0.3333, 0.0, 0.37], ["C", 0.1667, 0.1667, 0.37], ["C", 0.3333, 0.5, 0.37], ["C", 0.5, 0.8333, 0.37], ["C", 0.5, 0.3333, 0.37], ["C", 0.6667, 0.6667, 0.37], ["C", 0.8333, 0.0, 0.37], ["C", 0.6667, 0.1667, 0.37], ["C", 0.8333, 0.5, 0.37], ["C", 0.0, 0.8333, 0.37], ["C", 0.0, 0.3333, 0.37], ["H", 0.1667, 0.6667, 0.3463], ["H", 0.3333, 0.0, 0.3463], ["H", 0.1667, 0.1667, 0.3463], ["H", 0.3333, 0.5, 0.3463], ["H", 0.5, 0.8333, 0.3463], ["H", 0.5, 0.3333, 0.3463], ["H", 0.6667, 0.6667, 0.3463], ["H", 0.8333, 0.0, 0.3463], ["H", 0.6667, 0.1667, 0.3463], ["H", 0.8333, 0.5, 0.3463], ["H", 0.0, 0.8333, 0.3463], ["H", 0.0, 0.3333, 0.3463], ["Si", 0.0019, 0.4973, 0.0007], ["Si", 0.1587, 0.8284, 0.9999], ["Si", 0.9993, 0.9989, 0.0003], ["Si", 0.164, 0.3289, 0.9977], ["Si", 0.3356, 0.6655, 0.9995], ["Si", 0.3339, 0.1702, 0.9994], ["Si", 0.4979, 0.5003, 0.0047], ["Si", 0.6645, 0.8329, 0.9985], ["Si", 0.5006, 0.9988, 0.9972], ["Si", 0.6638, 0.3346, 0.0013], ["Si", 0.8313, 0.6698, 0.0014], ["Si", 0.8332, 0.1724, 0.9981], ["C", 0.168, 0.667, 0.0134], ["C", 0.3307, 0.9988, 0.0108], ["C", 0.1673, 0.1661, 0.0136], ["C", 0.3292, 0.4978, 0.0142], ["C", 0.4995, 0.8335, 0.0133], ["C", 0.4986, 0.3321, 0.0155], ["C", 0.666, 0.6688, 0.0147], ["C", 0.8314, 0.002, 0.0122], ["C", 0.6647, 0.1677, 0.013], ["C", 0.8333, 0.501, 0.0132], ["C", 0.9982, 0.8323, 0.0151], ["C", 0.0, 0.3316, 0.0138], ["Si", 0.1674, 0.6668, 0.0555], ["Si", 0.3326, 0.9996, 0.0547], ["Si", 0.167, 0.1668, 0.0554], ["Si", 0.3314, 0.4993, 0.0558], ["Si", 0.5001, 0.8335, 0.0551], ["Si", 0.4993, 0.3321, 0.0567], ["Si", 0.667, 0.6682, 0.0563], ["Si", 0.8326, 0.0007, 0.0549], ["Si", 0.6664, 0.1665, 0.0552], ["Si", 0.8334, 0.4999, 0.0557], ["Si", 0.9999, 0.8332, 0.0562], ["Si", 0.0001, 0.3323, 0.0554], ["C", 0.1667, 0.5, 0.0696], ["C", 0.3333, 0.8333, 0.0696], ["C", 0.1667, 1.0, 0.0696], ["C", 0.3333, 0.3333, 0.0696], ["C", 0.5, 0.6667, 0.0696], ["C", 0.5, 0.1667, 0.0696], ["C", 0.6667, 0.5, 0.0696], ["C", 0.8333, 0.8333, 0.0696], ["C", 0.6667, 1.0, 0.0696], ["C", 0.8333, 0.3333, 0.0696], ["C", 0.0, 0.6667, 0.0696], ["C", 0.0, 0.1667, 0.0696], ["Si", 0.1667, 0.5, 0.1115], ["Si", 0.3333, 0.8333, 0.1115], ["Si", 0.1667, 1.0, 0.1115], ["Si", 0.3333, 0.3333, 0.1115], ["Si", 0.5, 0.6667, 0.1115], ["Si", 0.5, 0.1667, 0.1115], ["Si", 0.6667, 0.5, 0.1115], ["Si", 0.8333, 0.8333, 0.1115], ["Si", 0.6667, 1.0, 0.1115], ["Si", 0.8333, 0.3333, 0.1115], ["Si", 0.0, 0.6667, 0.1115], ["Si", 0.0, 0.1667, 0.1115], ["C", 0.1667, 0.6667, 0.1255], ["C", 0.3333, 0.0, 0.1255], ["C", 0.1667, 0.1667, 0.1255], ["C", 0.3333, 0.5, 0.1255], ["C", 0.5, 0.8333, 0.1255], ["C", 0.5, 0.3333, 0.1255], ["C", 0.6667, 0.6667, 0.1255], ["C", 0.8333, 0.0, 0.1255], ["C", 0.6667, 0.1667, 0.1255], ["C", 0.8333, 0.5, 0.1255], ["C", 0.0, 0.8333, 0.1255], ["C", 0.0, 0.3333, 0.1255], ["Si", 0.1667, 0.6667, 0.1673], ["Si", 0.3333, 0.0, 0.1673], ["Si", 0.1667, 0.1667, 0.1673], ["Si", 0.3333, 0.5, 0.1673], ["Si", 0.5, 0.8333, 0.1673], ["Si", 0.5, 0.3333, 0.1673], ["Si", 0.6667, 0.6667, 0.1673], ["Si", 0.8333, 0.0, 0.1673], ["Si", 0.6667, 0.1667, 0.1673], ["Si", 0.8333, 0.5, 0.1673], ["Si", 0.0, 0.8333, 0.1673], ["Si", 0.0, 0.3333, 0.1673], ["C", 1.0, 0.5, 0.1811], ["C", 0.1667, 0.8333, 0.1811], ["C", 0.0, 0.0, 0.1811], ["C", 0.1667, 0.3333, 0.1811], ["C", 0.3333, 0.6667, 0.1811], ["C", 0.3333, 0.1667, 0.1811], ["C", 0.5, 0.5, 0.1811], ["C", 0.6667, 0.8333, 0.1811], ["C", 0.5, 1.0, 0.1811], ["C", 0.6667, 0.3333, 0.1811], ["C", 0.8333, 0.6667, 0.1811], ["C", 0.8333, 0.1667, 0.1811], ["Si", 1.0, 0.5, 0.2231], ["Si", 0.1667, 0.8333, 0.2231], ["Si", 0.0, 0.0, 0.2231], ["Si", 0.1667, 0.3333, 0.2231], ["Si", 0.3333, 0.6667, 0.2231], ["Si", 0.3333, 0.1667, 0.2231], ["Si", 0.5, 0.5, 0.2231], ["Si", 0.6667, 0.8333, 0.2231], ["Si", 0.5, 1.0, 0.2231], ["Si", 0.6667, 0.3333, 0.2231], ["Si", 0.8333, 0.6667, 0.2231], ["Si", 0.8333, 0.1667, 0.2231], ["C", 0.1667, 0.6667, 0.2371], ["C", 0.3333, 0.0, 0.2371], ["C", 0.1667, 0.1667, 0.2371], ["C", 0.3333, 0.5, 0.2371], ["C", 0.5, 0.8333, 0.2371], ["C", 0.5, 0.3333, 0.2371], ["C", 0.6667, 0.6667, 0.2371], ["C", 0.8333, 0.0, 0.2371], ["C", 0.6667, 0.1667, 0.2371], ["C", 0.8333, 0.5, 0.2371], ["C", 0.0, 0.8333, 0.2371], ["C", 0.0, 0.3333, 0.2371], ["H", 0.1667, 0.6667, 0.2608], ["H", 0.3333, 0.0, 0.2608], ["H", 0.1667, 0.1667, 0.2608], ["H", 0.3333, 0.5, 0.2608], ["H", 0.5, 0.8333, 0.2608], ["H", 0.5, 0.3333, 0.2608], ["H", 0.6667, 0.6667, 0.2608], ["H", 0.8333, 0.0, 0.2608], ["H", 0.6667, 0.1667, 0.2608], ["H", 0.8333, 0.5, 0.2608], ["H", 0.0, 0.8333, 0.2608], ["H", 0.0, 0.3333, 0.2608], ["Y", 0.6771, 0.0043, 0.9321], ["Y", 0.2617, 0.2346, 0.853], ["O", 0.6611, 0.3324, 0.6444], ["O", 0.751, 0.1248, 0.7305], ["Y", 0.8357, 0.3744, 0.9312], ["O", 0.4813, 0.5098, 0.6446], ["O", 0.1046, 0.5547, 0.7805], ["O", 0.7077, 0.2862, 0.8423], ["Y", 0.3294, 0.7619, 0.7918], ["Y", 0.0179, 0.3745, 0.6718], ["Y", 0.6333, 0.4404, 0.8249], ["O", 0.4793, 0.6395, 0.6936], ["Y", 0.3137, 0.5156, 0.733], ["Si", 0.5846, 0.202, 0.8693], ["Si", 0.9655, 0.4, 0.7718], ["O", 0.9454, 0.612, 0.9229], ["O", 0.2323, 0.1429, 0.7992], ["O", 0.526, 0.4289, 0.9183], ["Y", 0.0283, 0.6893, 0.6725], ["O", 0.9105, 0.5635, 0.8337], ["O", 0.9552, 0.1731, 0.6969], ["O", 0.6548, 0.8221, 0.962], ["O", 0.0489, 0.8218, 0.86], ["O", 0.2333, 0.8216, 0.8992], ["Si", 0.2931, 0.8042, 0.7189], ["O", 0.6479, 0.3482, 0.9634], ["O", 0.2177, 0.3116, 0.8974], ["O", 0.8945, 0.282, 0.7979], ["O", 0.7529, 0.9221, 0.8009], ["O", 0.5136, 0.999, 0.9617], ["O", 0.0065, 0.4918, 0.9648], ["O", 0.4459, 0.7028, 0.7612], ["Y", 0.1717, 0.641, 0.9325], ["O", 0.0163, 0.5233, 0.6406], ["O", 0.5472, 0.8237, 0.9046], ["O", 0.8402, 0.433, 0.7591], ["O", 0.8363, 0.1802, 0.6444], ["O", 0.502, 0.4913, 0.9685], ["O", 0.2254, 0.0693, 0.8891], ["Si", 0.9234, 0.8793, 0.7218], ["O", 0.3315, 0.3557, 0.7578], ["Y", 0.0029, 0.9877, 0.7954], ["Si", 0.9236, 0.175, 0.732], ["Si", 0.8889, 0.039, 0.8666], ["O", 0.931, 0.0706, 0.7561], ["O", 0.4654, 0.9, 0.7105], ["O", 0.2475, 0.8216, 0.7528], ["Y", 0.6963, 0.0102, 0.6768], ["O", 0.5252, 0.9957, 0.6432], ["O", 0.3224, 0.6337, 0.6447], ["O", 0.0276, 0.4236, 0.8985], ["Y", 0.3969, 0.8032, 0.8707], ["O", 0.2056, 0.7218, 0.8354], ["O", 0.624, 0.4573, 0.6938], ["Si", 0.1779, 0.4301, 0.8872], ["O", 0.6617, 0.2135, 0.9011], ["O", 0.9061, 0.0583, 0.9023], ["O", 0.493, 0.2827, 0.8622], ["Y", 0.6185, 0.2181, 0.7471], ["O", 0.3033, 0.588, 0.8996], ["Si", 0.3757, 0.545, 0.6664], ["Y", 0.3813, 0.0235, 0.6705], ["O", 0.7515, 0.8779, 0.8579], ["O", 0.0198, 0.8726, 0.917], ["O", 0.8548, 0.4263, 0.6892], ["O", 0.8433, 0.1538, 0.8543], ["O", 0.5843, 0.1967, 0.6958], ["O", 0.8425, 0.6662, 0.644], ["Y", 0.1149, 0.1328, 0.9296], ["O", 0.6782, 0.6586, 0.8214], ["O", 0.1422, 0.3151, 0.6401], ["O", 0.1233, 0.7979, 0.9628], ["O", 0.0243, 0.0665, 0.845], ["O", 0.1929, 0.6292, 0.7114], ["O", 0.3611, 0.2063, 0.9618], ["Y", 0.6727, 0.0791, 0.8196], ["O", 0.8273, 0.1899, 0.9617], ["O", 0.0721, 0.0132, 0.711], ["O", 0.9991, 0.9958, 0.6436], ["Si", 0.6685, 0.7989, 0.8272], ["O", 0.5072, 0.0346, 0.8568], ["Y", 0.6939, 0.6722, 0.6782], ["O", 0.4085, 0.3948, 0.8172], ["Si", 0.9713, 0.7498, 0.9429], ["O", 0.5119, 0.7983, 0.8279], ["O", 0.3396, 0.6566, 0.9629], ["O", 0.0045, 0.9858, 0.9651], ["Si", 0.1374, 0.8965, 0.8902], ["O", 0.7697, 0.8728, 0.7106], ["Si", 0.5057, 0.3587, 0.9499], ["Y", 0.4982, 0.6337, 0.9311], ["O", 0.3244, 0.1629, 0.6447], ["O", 0.1887, 0.8453, 0.642], ["Si", 0.0526, 0.7245, 0.8327], ["O", 0.2496, 0.412, 0.6869], ["O", 0.9109, 0.8277, 0.7565], ["O", 0.0515, 0.7988, 0.8011], ["O", 0.5235, 0.2933, 0.7824], ["Si", 0.3682, 0.2957, 0.7872], ["Y", 0.0017, 0.6837, 0.7562], ["Y", 0.6535, 0.8992, 0.7534], ["O", 0.558, 0.0195, 0.7769], ["Si", 0.6847, 0.3598, 0.6803], ["O", 0.1723, 0.4156, 0.8514], ["Y", 0.1423, 0.1544, 0.673], ["Y", 0.9555, 0.3869, 0.8436], ["O", 0.9031, 0.7267, 0.707], ["O", 0.0258, 0.3442, 0.7433], ["O", 0.1611, 0.3137, 0.9621], ["O", 0.2138, 0.8701, 0.6986], ["O", 0.6744, 0.8373, 0.6458], ["O", 0.8328, 0.6858, 0.9647]]}, "definitions": "The barrier for holes is the channel's valence edge less the insulator's, and that for electrons is the insulator's conduction edge less the channel's. By our own rule, the glass's valence edge passes over one filled level for every 20 anions, which in oxides usually puts it 0.2 to 0.7 eV under the highest, and with nitrogen can put it further. Its conduction edge passes over up to as many empty levels that are spread over fewer than ten atoms.", "run_times": ["r²SCAN and HSE06 on the channel's crystal (8 atoms): 8 s on 16 vCPUs (Intel Xeon).", "melt, quench and vibrations of the glass with PET-MAD, 6 runs (108 atoms): 786 to 2,354 s each on 4 vCPUs (AMD EPYC, Intel Xeon).", "r²SCAN relaxation of the glass in the DFT code, 6 runs (108 atoms): 112 to 362 s each on 16 vCPUs (AMD EPYC, Intel Xeon).", "levels of the glass in the DFT code, once with HSE06 and twice with dielectric-dependent PBE0, 6 runs (108 atoms): 221 to 355 s each on 16 vCPUs (AMD EPYC, Intel Xeon).", "melt and quench of the insulator on the channel with PET-MAD, 10 runs (280 atoms): 1,145 to 2,139 s each on 16 vCPUs (AMD EPYC, Intel Xeon).", "r²SCAN relaxation of the stack in the DFT code, 10 runs (376 atoms): 181 to 586 s each on 16 vCPUs (AMD EPYC, Intel Xeon)."]}